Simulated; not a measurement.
{"material": "amorphous SiO₂/largely crystalline HfO₂ with an oxide layer of 75% Lu and 25% W", "family": "dipole layers between amorphous silica and largely crystalline hafnia", "design": {"dopant": "W", "codopant": "Lu", "share": 75}, "added_cations_1e14_per_cm2": {"Lu": 5.44, "W": 1.81}, "method": "Learned potentials made this structure. NEP89 quenched the two films, and PET-MAD relaxed them, and then, with every mass set to 25 u, melted the middle of the stack at 5000 K, held it at 3200 K for 4.5 ps, cooled it to 1400 K in 9 ps and then to 100 K, and relaxed it. r²SCAN at 500 eV (PAW, Γ point, dipole correction) then relaxed it for up to 12 steps, towards 0.12 eV/Å. Atoms tagged 0 stayed where the potentials put them, and those tagged 2 moved as one body. The undoped stacks' and crystalline oxides' values were calculated beforehand in the DFT code, with the same PAW files. A threshold shift is the vacuum step of a blank, which is the same stack with a layer of HfO₂, less this stack's.", "check_against_measurements": "This method missed its check: for six elements, differences between mean shifts were 0.32 V off, where 0.25 was allowed and predicting no change gives 0.44. That supports a large change's direction, and not its size. The other quantities are unchecked. No measured shift was compared for Lu. No measured shift was compared for W.", "limits": "There is no silicon channel, gate metal or fixed charge, and the layer was put at the interface by hand. The potentials have no explicit long-range electrostatics. PET-MAD's energies favour large dipoles more than r²SCAN's do, so it probably exaggerates differences between layers. The slab's free faces can set its gap. The melt's height is fixed by an assumed volume for each oxide, which the added thickness mostly repeats.", "note": "This is one small glass. Its step scatters from glass to glass by 0.6 to 1.2 V, depending on the layer, so only the mean of many is a prediction. A state's shares are as the DFT code divides it among the atoms, and another division would give other shares.", "zero_of_the_shifts": "The blank only adds HfO₂ to HfO₂, which should shift nothing, yet its vacuum step lies 0.26 ± 0.05 V from that of the stack with no layer, for an unknown cause. So the zero of these shifts is unsure by about that much, and those from the blank were mostly more negative than the measured ones. This layer's mean shift is negative from the blank and positive from the stack with no layer, so the calculation doesn't show which way it moves a threshold.", "threshold_shift_of_all_cells_V": {"mean": -0.104, "standard_error": 0.07, "cells": 127, "mean_from_the_stack_with_no_layer": 0.164}, "r2SCAN": {"vacuum_step_hafnia_less_silica_eV": -1.316, "slab_gap_eV": 2.55, "highest_filled_state_shares": {"Si": 0.0, "O": 0.95, "Hf": 0.04, "Lu": 0.0, "W": 0.0}, "lowest_empty_state_shares": {"Si": 0.01, "O": 0.37, "Hf": 0.02, "Lu": 0.02, "W": 0.58}, "threshold_shift_V": -0.659, "largest_force_left_eV_per_angstrom": 0.079, "dopants": {"Lu": {"effective_coordination_number": 5.3, "oxygen_bond_angstrom": 2.208, "share_of_its_oxygens_on_Si": 0.38, "share_of_its_oxygens_on_Hf": 0.54}, "W": {"effective_coordination_number": 4.79, "oxygen_bond_angstrom": 1.857, "share_of_its_oxygens_on_Si": 0.18, "share_of_its_oxygens_on_Hf": 0.45}}, "Si_O_Si_bridges": 40, "oxygens_on_one_Si": 16, "O_O_bonds": 0}, "structure_from_the_learned_potentials": {"cell_angstrom": [10.5, 10.5, 30.0], "elements": "Si Si O O O Si O Si Si O O Si O O Si O O O O O O Si O O Si Si Si Si O O O Si O O O O Si O Si O O O O O Si O O O Si O O Si O Si O O Si O O O Si O Si O O O O O Si O Si O O O O Hf O Hf O Hf O O Hf O Hf Hf O O Hf O O O Hf O Hf O Hf O O O Hf O Hf O Hf Hf O Hf O O O O O O O O O O O O Hf O O O O Hf Hf O O Hf O O O Hf Hf Hf O Hf O O Hf O O O O Lu Lu O W O Lu O O O O O O O O O W Lu Lu O Lu O O", "tags": "01101100010001111011011010111101100111011111110010010011101000001100010021211111222212222112121221111122111221211121212122121212122221222111221111111111111111111111111", "positions_angstrom": [[5.265, 9.789, 6.488], [7.515, 5.82, 9.54], [7.943, 8.432, 12.494], [4.364, 3.748, 6.893], [8.508, 5.162, 10.644], [1.353, 5.867, 12.458], [2.082, 4.79, 7.544], [4.171, 7.804, 8.502], [0.012, 1.104, 7.215], [2.63, 9.31, 12.066], [4.382, 6.175, 8.221], [0.307, 8.926, 6.224], [2.952, 1.602, 7.698], [4.059, 1.732, 18.561], [7.734, 8.457, 10.872], [8.611, 6.753, 15.07], [7.362, 7.59, 18.83], [5.263, 8.869, 7.866], [9.723, 2.752, 10.889], [4.447, 9.159, 16.44], [6.665, 4.502, 9.014], [3.232, 7.9, 11.546], [1.794, 2.935, 9.433], [0.81, 10.486, 6.327], [0.977, 1.04, 16.801], [8.231, 9.89, 6.461], [8.462, 0.216, 16.12], [7.186, 9.238, 13.7], [2.836, 1.349, 12.81], [8.207, 9.726, 14.858], [0.596, 0.721, 8.713], [4.123, 5.057, 17.358], [8.611, 1.002, 12.36], [3.448, 6.298, 5.852], [4.139, 8.991, 5.562], [4.093, 7.288, 12.804], [2.228, 0.346, 11.741], [4.962, 4.124, 10.951], [2.056, 1.378, 9.031], [2.05, 6.805, 11.328], [9.155, 8.304, 10.076], [8.308, 9.98, 17.523], [6.85, 7.153, 10.333], [6.405, 0.027, 13.012], [9.877, 4.321, 10.551], [6.68, 2.141, 10.994], [1.498, 8.148, 5.433], [10.365, 4.466, 9.02], [10.043, 1.732, 12.11], [6.758, 9.815, 5.802], [2.825, 8.132, 7.643], [5.935, 3.305, 9.997], [8.307, 6.558, 8.313], [2.994, 7.885, 6.036], [3.994, 8.039, 10.105], [2.785, 0.588, 10.218], [7.155, 0.736, 11.665], [8.932, 0.849, 6.852], [0.656, 6.731, 13.616], [9.318, 9.075, 5.534], [3.603, 5.219, 7.113], [0.397, 2.699, 7.105], [4.455, 2.186, 7.5], [5.073, 0.924, 6.663], [9.442, 3.224, 17.275], [0.329, 4.926, 11.679], [5.297, 2.321, 8.899], [10.45, 8.149, 7.642], [1.056, 3.74, 8.213], [2.486, 4.848, 13.112], [9.045, 8.014, 8.472], [8.076, 9.159, 7.894], [2.049, 5.708, 24.508], [0.202, 4.831, 15.77], [9.045, 5.708, 24.504], [9.135, 8.648, 18.849], [3.901, 4.6, 18.921], [3.688, 5.849, 20.512], [2.06, 9.823, 21.007], [7.196, 0.651, 20.456], [9.038, 2.898, 24.564], [2.044, 0.457, 24.514], [0.296, 1.749, 24.142], [0.3, 0.496, 22.558], [8.852, 3.391, 19.204], [9.051, 9.586, 23.044], [9.05, 0.459, 24.515], [0.295, 3.222, 22.755], [3.797, 6.997, 24.14], [7.2, 4.669, 19.06], [1.381, 2.34, 15.85], [5.546, 8.147, 24.567], [7.365, 6.159, 20.373], [5.542, 0.457, 24.5], [1.026, 3.803, 17.364], [7.304, 0.49, 22.558], [2.048, 4.335, 23.036], [9.024, 4.653, 20.907], [2.162, 1.809, 20.516], [7.476, 4.273, 14.95], [5.53, 3.249, 19.369], [5.424, 1.824, 20.764], [9.042, 4.333, 23.038], [7.283, 5.744, 22.558], [0.427, 5.87, 20.479], [0.561, 0.715, 20.369], [5.362, 6.984, 20.334], [5.54, 4.337, 23.04], [2.049, 2.899, 24.564], [10.053, 0.682, 16.035], [2.047, 8.15, 24.566], [10.309, 7.623, 17.45], [0.205, 4.626, 18.954], [5.444, 4.521, 20.95], [7.301, 8.468, 22.755], [9.3, 1.83, 20.376], [5.542, 5.705, 24.518], [8.732, 9.772, 20.625], [3.785, 0.488, 22.552], [5.344, 3.957, 17.047], [5.548, 9.579, 23.037], [5.539, 2.898, 24.564], [0.879, 1.833, 18.221], [3.798, 8.464, 22.747], [7.202, 2.129, 18.969], [3.792, 1.748, 24.134], [0.189, 6.787, 15.553], [3.794, 3.212, 22.739], [5.67, 9.787, 20.751], [7.296, 6.997, 24.142], [0.3, 8.468, 22.745], [0.301, 5.745, 22.553], [7.289, 3.218, 22.745], [5.906, 2.896, 15.459], [0.3, 7.001, 24.136], [2.048, 9.585, 23.038], [3.801, 5.741, 22.556], [3.692, 0.566, 20.464], [4.448, 6.647, 17.34], [9.332, 7.106, 20.274], [7.292, 1.751, 24.136], [9.052, 8.147, 24.567], [7.631, 1.617, 15.719], [2.022, 7.545, 15.951], [4.671, 3.361, 14.039], [9.347, 3.071, 15.195], [4.01, 7.578, 15.145], [7.146, 9.974, 10.611], [4.295, 0.297, 17.325], [5.874, 10.458, 18.082], [1.831, 8.462, 17.998], [0.609, 0.58, 11.711], [2.179, 10.471, 16.796], [2.054, 4.708, 21.018], [2.77, 4.614, 16.611], [0.026, 2.537, 13.446], [5.277, 5.79, 14.94], [0.386, 9.767, 18.919], [6.902, 5.785, 12.772], [3.556, 9.648, 18.855], [7.033, 6.116, 14.456], [2.453, 2.892, 14.039], [5.417, 8.325, 18.7], [4.598, 1.401, 15.9], [4.617, 5.102, 12.68], [6.295, 8.041, 14.428], [2.084, 6.942, 19.681]]}, "structure_after_r2SCAN": {"cell_angstrom": [10.5, 10.5, 30.0], "elements": "Si Si O O O Si O Si Si O O Si O O Si O O O O O O Si O O Si Si Si Si O O O Si O O O O Si O Si O O O O O Si O O O Si O O Si O Si O O Si O O O Si O Si O O O O O Si O Si O O O O Hf O Hf O Hf O O Hf O Hf Hf O O Hf O O O Hf O Hf O Hf O O O Hf O Hf O Hf Hf O Hf O O O O O O O O O O O O Hf O O O O Hf Hf O O Hf O O O Hf Hf Hf O Hf O O Hf O O O O Lu Lu O W O Lu O O O O O O O O O W Lu Lu O Lu O O", "tags": "01101100010001111011011010111101100111011111110010010011101000001100010021211111222212222112121221111122111221211121212122121212122221222111221111111111111111111111111", "positions_angstrom": [[5.265, 9.789, 6.488], [7.495, 5.833, 9.527], [7.915, 8.446, 12.436], [4.364, 3.748, 6.893], [8.482, 5.176, 10.633], [1.331, 5.865, 12.382], [2.082, 4.79, 7.544], [4.171, 7.804, 8.502], [0.012, 1.104, 7.215], [2.487, 9.254, 11.992], [4.382, 6.175, 8.221], [0.307, 8.926, 6.224], [2.952, 1.602, 7.698], [3.874, 1.812, 18.333], [7.713, 8.48, 10.82], [8.576, 6.79, 14.912], [7.238, 7.66, 18.61], [5.263, 8.869, 7.866], [9.673, 2.746, 10.827], [4.445, 9.208, 16.318], [6.665, 4.502, 9.014], [3.168, 7.886, 11.486], [1.796, 2.935, 9.433], [0.81, 10.486, 6.327], [0.905, 1.084, 16.678], [8.231, 9.89, 6.461], [8.406, 0.283, 15.984], [7.143, 9.257, 13.623], [2.809, 1.253, 12.822], [8.172, 9.744, 14.762], [0.596, 0.721, 8.713], [4.029, 5.082, 17.139], [8.593, 1.005, 12.321], [3.448, 6.298, 5.852], [4.139, 8.991, 5.562], [4.023, 7.308, 12.753], [2.186, 0.315, 11.704], [4.907, 4.128, 10.886], [2.056, 1.378, 9.031], [2.051, 6.736, 11.208], [9.154, 8.308, 10.07], [8.153, 10.099, 17.398], [6.822, 7.182, 10.278], [6.363, 0.041, 12.933], [9.838, 4.32, 10.529], [6.673, 2.176, 10.987], [1.498, 8.148, 5.433], [10.365, 4.466, 9.02], [10.023, 1.728, 12.037], [6.758, 9.815, 5.802], [2.825, 8.132, 7.643], [5.926, 3.318, 9.982], [8.307, 6.558, 8.313], [2.994, 7.885, 6.036], [3.991, 8.066, 10.091], [2.798, 0.593, 10.21], [7.14, 0.75, 11.614], [8.932, 0.849, 6.852], [0.674, 6.8, 13.502], [9.318, 9.075, 5.534], [3.603, 5.219, 7.113], [0.397, 2.699, 7.105], [4.455, 2.186, 7.5], [5.073, 0.924, 6.663], [9.4, 3.23, 17.106], [0.268, 4.915, 11.676], [5.297, 2.321, 8.899], [10.45, 8.149, 7.642], [1.056, 3.74, 8.213], [2.448, 4.843, 13.033], [9.045, 8.014, 8.472], [8.076, 9.159, 7.894], [1.883, 5.784, 24.283], [0.144, 4.903, 15.654], [8.879, 5.784, 24.28], [9.005, 8.724, 18.661], [3.707, 4.642, 18.691], [3.542, 5.91, 20.291], [1.891, 9.892, 20.772], [7.007, 0.694, 20.194], [8.872, 2.975, 24.339], [1.878, 0.534, 24.289], [0.13, 1.826, 23.917], [0.134, 0.572, 22.334], [8.714, 3.474, 18.989], [8.885, 9.663, 22.82], [8.884, 0.535, 24.291], [0.129, 3.298, 22.531], [3.631, 7.074, 23.916], [7.061, 4.766, 18.842], [1.298, 2.385, 15.731], [5.38, 8.224, 24.343], [7.233, 6.238, 20.158], [5.376, 0.534, 24.276], [0.982, 3.858, 17.228], [7.139, 0.567, 22.333], [1.882, 4.412, 22.812], [8.878, 4.739, 20.684], [2.021, 1.899, 20.372], [7.431, 4.32, 14.815], [5.386, 3.327, 19.152], [5.268, 1.883, 20.521], [8.876, 4.409, 22.814], [7.117, 5.82, 22.334], [0.28, 5.952, 20.267], [0.412, 0.819, 20.165], [5.219, 7.038, 20.118], [5.374, 4.414, 22.816], [1.883, 2.976, 24.34], [10.012, 0.67, 15.918], [1.881, 8.226, 24.342], [10.185, 7.687, 17.291], [0.068, 4.722, 18.736], [5.269, 4.583, 20.723], [7.135, 8.544, 22.531], [9.164, 1.927, 20.151], [5.376, 5.782, 24.294], [8.576, 9.856, 20.419], [3.619, 0.565, 22.328], [5.257, 3.979, 16.891], [5.382, 9.656, 22.812], [5.373, 2.974, 24.34], [0.82, 1.891, 18.09], [3.632, 8.541, 22.523], [7.06, 2.236, 18.758], [3.626, 1.825, 23.91], [0.138, 6.849, 15.425], [3.628, 3.288, 22.515], [5.501, 9.838, 20.588], [7.13, 7.074, 23.918], [0.134, 8.544, 22.521], [0.135, 5.822, 22.329], [7.123, 3.294, 22.521], [5.88, 2.933, 15.311], [0.134, 7.078, 23.912], [1.882, 9.662, 22.814], [3.635, 5.818, 22.332], [3.527, 0.642, 20.267], [4.357, 6.67, 17.172], [9.186, 7.201, 20.092], [7.126, 1.828, 23.912], [8.886, 8.224, 24.343], [7.609, 1.676, 15.535], [1.954, 7.606, 15.876], [4.656, 3.374, 13.891], [9.313, 3.146, 15.038], [3.944, 7.613, 15.054], [7.141, 10.001, 10.546], [4.206, 0.363, 17.171], [5.758, 10.575, 18.035], [1.705, 8.55, 17.875], [0.579, 0.581, 11.622], [2.137, 10.544, 16.633], [1.896, 4.788, 20.796], [2.717, 4.629, 16.327], [0.051, 2.54, 13.344], [5.23, 5.816, 14.837], [0.233, 9.877, 18.694], [6.822, 5.83, 12.655], [3.442, 9.699, 18.687], [6.981, 6.165, 14.339], [2.424, 2.884, 13.954], [5.288, 8.374, 18.499], [4.607, 1.415, 15.731], [4.569, 5.131, 12.607], [6.239, 8.075, 14.338], [1.937, 7.013, 19.481]]}, "run_times": ["melt and quench of 2 cells with the learned potential PET-MAD, 64 runs (167 atoms): 3,317 to 6,830 s each on 4 vCPUs (AMD EPYC).", "r²SCAN relaxation, 128 runs (167 atoms): 148 to 882 s each on 16 vCPUs (AMD EPYC, Intel Xeon).", "HSE06 single point, 4 runs (167 atoms): 535 to 853 s each on 16 vCPUs (AMD EPYC, Intel Xeon)."]}